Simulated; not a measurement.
{"material": "amorphous SiO₂/largely crystalline HfO₂ with an oxide layer of 50% Ca and 50% V", "family": "dipole layers between amorphous silica and largely crystalline hafnia", "design": {"dopant": "V", "codopant": "Ca", "share": 50}, "added_cations_1e14_per_cm2": {"Ca": 3.63, "V": 3.63}, "method": "Learned potentials made this structure. NEP89 quenched the two films, and PET-MAD relaxed them, and then, with every mass set to 25 u, melted the middle of the stack at 5000 K, held it at 3200 K for 4.5 ps, cooled it to 1400 K in 9 ps and then to 100 K, and relaxed it. r²SCAN at 500 eV (PAW, Γ point, dipole correction) then relaxed it for up to 12 steps, towards 0.12 eV/Å. Atoms tagged 0 stayed where the potentials put them, and those tagged 2 moved as one body. The undoped stacks' and crystalline oxides' values were calculated beforehand in the DFT code, with the same PAW files. A threshold shift is the vacuum step of a blank, which is the same stack with a layer of HfO₂, less this stack's.", "check_against_measurements": "This method missed its check: for six elements, differences between mean shifts were 0.32 V off, where 0.25 was allowed and predicting no change gives 0.44. That supports a large change's direction, and not its size. The other quantities are unchecked. No measured shift was compared for Ca. No measured shift was compared for V.", "limits": "There is no silicon channel, gate metal or fixed charge, and the layer was put at the interface by hand. The potentials have no explicit long-range electrostatics. PET-MAD's energies favour large dipoles more than r²SCAN's do, so it probably exaggerates differences between layers. The slab's free faces can set its gap. The melt's height is fixed by an assumed volume for each oxide, which the added thickness mostly repeats.", "note": "This is one small glass. Its step scatters from glass to glass by 0.6 to 1.2 V, depending on the layer, so only the mean of many is a prediction. A state's shares are as the DFT code divides it among the atoms, and another division would give other shares.", "zero_of_the_shifts": "The blank only adds HfO₂ to HfO₂, which should shift nothing, yet its vacuum step lies 0.26 ± 0.05 V from that of the stack with no layer, for an unknown cause. So the zero of these shifts is unsure by about that much, and those from the blank were mostly more negative than the measured ones.", "threshold_shift_of_all_cells_V": {"mean": -0.454, "standard_error": 0.074, "cells": 126, "mean_from_the_stack_with_no_layer": -0.197}, "r2SCAN": {"vacuum_step_hafnia_less_silica_eV": -1.67, "slab_gap_eV": 2.276, "highest_filled_state_shares": {"O": 0.95, "Si": 0.04, "Hf": 0.0, "Ca": 0.02, "V": 0.0}, "lowest_empty_state_shares": {"O": 0.25, "Si": 0.01, "Hf": 0.02, "Ca": 0.01, "V": 0.71}, "threshold_shift_V": -0.333, "largest_force_left_eV_per_angstrom": 0.077, "dopants": {"Ca": {"effective_coordination_number": 4.8, "oxygen_bond_angstrom": 2.342, "share_of_its_oxygens_on_Si": 0.39, "share_of_its_oxygens_on_Hf": 0.5}, "V": {"effective_coordination_number": 3.76, "oxygen_bond_angstrom": 1.712, "share_of_its_oxygens_on_Si": 0.44, "share_of_its_oxygens_on_Hf": 0.25}}, "Si_O_Si_bridges": 40, "oxygens_on_one_Si": 16, "O_O_bonds": 0}, "structure_from_the_learned_potentials": {"cell_angstrom": [10.5, 10.5, 30.0], "elements": "O O Si O Si Si Si O O O O Si O O O O O O O Si O Si O Si O Si Si O O Si O Si O O O O O Si O O Si O Si Si O O Si O O O O Si Si O O O Si O Si O O O O O O O O Si O Si Si O Hf O O Hf O Hf O O Hf O Hf O O O O O Hf Hf O O Hf O O O O Hf O O Hf O O O O O O O Hf Hf O O O O Hf O Hf O Hf Hf O O Hf Hf Hf O O Hf O O Hf O Hf O O O O Hf O Hf O O O O Ca O O O O O O O O O O V O V O V O Ca Ca O Ca V", "tags": "0111000110110110100101010110110110111100010001011111101100011000100111012211111112222121122112112121121111221221212222211222112122222111221121211111111111111111111111", "positions_angstrom": [[1.367, 3.552, 9.26], [1.082, 5.357, 11.074], [6.899, 4.826, 9.815], [4.766, 4.708, 13.242], [2.68, 0.043, 7.465], [1.785, 3.06, 7.764], [7.221, 2.867, 6.149], [4.478, 9.612, 13.037], [8.96, 9.48, 11.237], [1.906, 1.447, 7.697], [6.45, 8.716, 11.415], [5.025, 8.421, 12.099], [5.672, 4.278, 8.852], [10.11, 8.465, 14.249], [5.338, 7.206, 13.107], [3.459, 10.0, 8.811], [1.47, 2.941, 11.95], [0.466, 3.497, 6.839], [2.461, 7.602, 8.791], [1.02, 1.48, 12.502], [6.526, 1.433, 5.748], [10.344, 8.579, 17.766], [8.234, 2.994, 7.501], [7.451, 9.834, 10.826], [9.153, 5.465, 6.771], [5.93, 5.785, 13.578], [6.453, 1.73, 12.652], [6.089, 9.77, 6.982], [6.991, 0.718, 11.514], [3.151, 10.225, 13.729], [8.081, 5.749, 9.089], [0.047, 9.741, 11.007], [5.31, 0.224, 17.077], [5.876, 3.805, 6.362], [0.124, 1.27, 13.784], [1.482, 6.703, 13.39], [5.801, 5.269, 10.99], [1.831, 3.952, 10.761], [10.291, 7.312, 8.084], [7.688, 7.738, 7.559], [4.943, 3.433, 7.672], [6.126, 0.965, 14.082], [8.811, 6.591, 7.892], [9.366, 3.856, 6.619], [3.839, 0.305, 6.317], [3.898, 8.231, 10.94], [5.399, 0.698, 6.714], [3.44, 4.172, 10.837], [9.734, 4.157, 12.644], [7.413, 5.35, 13.036], [10.038, 9.683, 19.059], [9.943, 1.92, 17.377], [8.171, 4.045, 12.356], [5.242, 8.067, 8.772], [7.84, 3.875, 10.757], [6.296, 5.931, 15.149], [3.756, 8.474, 9.343], [8.5, 3.417, 5.229], [6.584, 8.789, 8.149], [0.966, 8.923, 12.043], [8.851, 0.779, 17.069], [1.533, 9.385, 7.168], [3.312, 3.668, 7.462], [7.314, 9.8, 9.198], [2.236, 9.006, 14.324], [0.505, 9.265, 9.561], [5.182, 1.82, 7.904], [0.998, 8.25, 13.511], [7.637, 2.724, 13.111], [4.786, 4.157, 11.699], [1.046, 8.33, 8.347], [0.341, 0.812, 11.163], [8.374, 9.746, 23.236], [4.876, 0.681, 24.764], [3.358, 9.494, 18.997], [1.676, 0.258, 18.969], [1.436, 9.516, 20.916], [4.803, 5.514, 19.528], [8.358, 1.678, 20.98], [4.897, 9.509, 21.044], [10.063, 3.06, 20.657], [10.122, 5.614, 22.955], [1.37, 4.494, 23.24], [3.124, 0.358, 22.952], [3.122, 5.605, 22.946], [9.214, 8.512, 16.696], [10.124, 0.363, 22.944], [3.315, 1.542, 18.833], [1.396, 5.58, 19.342], [6.624, 7.081, 24.337], [1.372, 0.68, 24.765], [1.367, 4.219, 21.075], [5.018, 0.321, 19.299], [1.37, 3.122, 24.715], [9.819, 3.28, 16.514], [3.124, 6.829, 18.997], [4.869, 3.123, 24.718], [8.188, 5.517, 19.204], [3.122, 3.079, 22.758], [8.423, 9.491, 21.085], [6.624, 2.855, 20.678], [8.371, 5.933, 24.771], [4.836, 6.979, 20.95], [6.562, 4.296, 19.249], [1.345, 6.964, 20.869], [6.639, 1.581, 19.061], [10.123, 8.336, 22.758], [6.623, 8.335, 22.754], [6.614, 8.148, 20.604], [10.124, 7.084, 24.343], [4.873, 5.932, 24.76], [4.817, 5.38, 17.37], [10.124, 3.087, 22.757], [8.328, 4.247, 21.094], [3.124, 7.078, 24.333], [3.123, 8.331, 22.749], [10.125, 1.83, 24.338], [6.625, 0.362, 22.947], [6.624, 1.828, 24.342], [3.077, 2.785, 20.621], [4.845, 1.696, 20.842], [8.374, 0.68, 24.764], [1.373, 9.745, 23.236], [3.124, 1.828, 24.343], [10.168, 8.225, 20.659], [4.819, 4.207, 21.123], [8.373, 8.375, 24.71], [3.137, 8.155, 20.619], [4.872, 8.373, 24.708], [8.375, 3.122, 24.712], [4.873, 4.49, 23.24], [6.624, 5.61, 22.948], [8.374, 4.497, 23.242], [1.317, 9.151, 17.419], [9.534, 2.126, 18.94], [7.894, 5.934, 17.208], [1.376, 8.374, 24.709], [4.875, 9.744, 23.236], [1.278, 1.722, 20.419], [8.276, 0.416, 19.376], [1.375, 5.932, 24.766], [0.995, 1.426, 17.43], [6.618, 3.083, 22.761], [8.443, 7.015, 20.545], [9.514, 10.419, 15.06], [2.484, 0.742, 12.713], [3.569, 0.495, 15.112], [9.602, 6.736, 12.192], [10.468, 7.235, 18.733], [1.393, 5.154, 17.248], [10.329, 5.445, 14.778], [1.778, 3.549, 15.211], [5.302, 2.615, 11.893], [6.703, 9.55, 19.172], [3.081, 4.236, 19.192], [6.14, 6.355, 16.888], [6.383, 6.791, 19.007], [0.21, 5.68, 12.58], [10.059, 4.648, 19.279], [5.154, 1.076, 15.623], [5.592, 7.892, 16.694], [8.731, 6.928, 15.165], [3.321, 8.255, 16.984], [4.996, 2.644, 16.008], [3.134, 3.316, 17.066], [0.569, 4.398, 15.887]]}, "structure_after_r2SCAN": {"cell_angstrom": [10.5, 10.5, 30.0], "elements": "O O Si O Si Si Si O O O O Si O O O O O O O Si O Si O Si O Si Si O O Si O Si O O O O O Si O O Si O Si Si O O Si O O O O Si Si O O O Si O Si O O O O O O O O Si O Si Si O Hf O O Hf O Hf O O Hf O Hf O O O O O Hf Hf O O Hf O O O O Hf O O Hf O O O O O O O Hf Hf O O O O Hf O Hf O Hf Hf O O Hf Hf Hf O O Hf O O Hf O Hf O O O O Hf O Hf O O O O Ca O O O O O O O O O O V O V O V O Ca Ca O Ca V", "tags": "0111000110110110100101010110110110111100010001011111101100011000100111012211111112222121122112112121121111221221212222211222112122222111221121211111111111111111111111", "positions_angstrom": [[1.367, 3.552, 9.26], [1.013, 5.514, 10.982], [6.871, 4.886, 9.808], [4.663, 4.906, 13.181], [2.68, 0.043, 7.465], [1.785, 3.06, 7.764], [7.221, 2.867, 6.149], [4.46, 9.77, 12.976], [8.974, 9.766, 11.22], [1.906, 1.447, 7.697], [6.491, 8.844, 11.462], [5.036, 8.555, 12.085], [5.672, 4.278, 8.852], [10.023, 8.847, 14.172], [5.343, 7.367, 13.112], [3.459, 10.0, 8.811], [1.47, 3.149, 11.934], [0.466, 3.497, 6.839], [2.461, 7.602, 8.791], [1.04, 1.664, 12.398], [6.526, 1.433, 5.748], [10.087, 9.326, 17.628], [8.234, 2.994, 7.501], [7.44, 9.974, 10.811], [9.153, 5.465, 6.771], [5.853, 5.923, 13.591], [6.412, 1.916, 12.583], [6.089, 9.77, 6.982], [6.893, 0.852, 11.468], [3.126, 10.371, 13.652], [8.081, 5.749, 9.089], [0.063, 9.936, 10.932], [5.137, 0.869, 17.042], [5.876, 3.805, 6.362], [0.103, 1.481, 13.646], [1.344, 6.955, 13.282], [5.777, 5.45, 10.921], [1.801, 4.122, 10.713], [10.291, 7.312, 8.084], [7.688, 7.738, 7.559], [4.943, 3.433, 7.672], [5.993, 1.245, 14.042], [8.811, 6.591, 7.892], [9.366, 3.856, 6.619], [3.839, 0.305, 6.317], [3.914, 8.298, 10.942], [5.399, 0.698, 6.714], [3.404, 4.379, 10.769], [9.697, 4.387, 12.63], [7.315, 5.424, 13.064], [9.736, 10.428, 18.9], [9.658, 2.595, 17.216], [8.14, 4.177, 12.373], [5.242, 8.067, 8.772], [7.779, 3.954, 10.791], [6.142, 6.113, 15.168], [3.756, 8.474, 9.343], [8.5, 3.417, 5.229], [6.584, 8.789, 8.149], [0.977, 9.188, 12.017], [8.586, 1.444, 16.903], [1.533, 9.385, 7.168], [3.312, 3.668, 7.462], [7.314, 9.8, 9.198], [2.201, 9.172, 14.278], [0.505, 9.265, 9.561], [5.182, 1.82, 7.904], [0.904, 8.512, 13.472], [7.676, 2.798, 13.087], [4.741, 4.368, 11.639], [1.046, 8.33, 8.347], [0.436, 0.999, 11.016], [8.082, 10.573, 23.089], [4.584, 1.509, 24.616], [3.099, 10.276, 18.86], [1.406, 1.026, 18.845], [1.141, 10.324, 20.752], [4.502, 6.315, 19.388], [8.083, 2.492, 20.836], [4.603, 10.32, 20.922], [9.779, 3.826, 20.498], [9.829, 6.441, 22.808], [1.077, 5.322, 23.093], [2.832, 1.185, 22.805], [2.83, 6.432, 22.798], [8.98, 9.209, 16.53], [9.832, 1.19, 22.797], [3.045, 2.322, 18.722], [1.111, 6.357, 19.193], [6.331, 7.908, 24.19], [1.079, 1.507, 24.618], [1.08, 5.025, 20.932], [4.728, 1.114, 19.236], [1.077, 3.949, 24.567], [9.524, 3.936, 16.33], [2.834, 7.601, 18.867], [4.576, 3.951, 24.571], [7.921, 6.3, 19.124], [2.829, 3.907, 22.611], [8.152, 10.313, 20.942], [6.34, 3.657, 20.542], [8.078, 6.761, 24.624], [4.548, 7.794, 20.807], [6.285, 5.087, 19.114], [1.053, 7.763, 20.732], [6.349, 2.362, 18.946], [9.83, 9.164, 22.61], [6.33, 9.162, 22.606], [6.322, 8.93, 20.467], [9.831, 7.911, 24.195], [4.581, 6.759, 24.612], [4.518, 6.051, 17.268], [9.832, 3.914, 22.61], [8.039, 5.059, 20.954], [2.831, 7.906, 24.186], [2.831, 9.158, 22.602], [9.832, 2.657, 24.191], [6.332, 1.19, 22.799], [6.332, 2.655, 24.195], [2.784, 3.591, 20.49], [4.558, 2.514, 20.744], [8.082, 1.508, 24.617], [1.08, 10.572, 23.088], [2.831, 2.656, 24.195], [9.879, 9.018, 20.522], [4.524, 5.025, 20.98], [8.08, 9.203, 24.563], [2.837, 8.936, 20.47], [4.58, 9.2, 24.56], [8.083, 3.949, 24.565], [4.58, 5.318, 23.092], [6.332, 6.437, 22.801], [8.081, 5.324, 23.095], [1.064, 9.894, 17.306], [9.247, 2.87, 18.771], [7.677, 6.656, 17.121], [1.083, 9.201, 24.561], [4.582, 10.572, 23.089], [0.986, 2.528, 20.276], [7.987, 1.192, 19.241], [1.083, 6.76, 24.619], [0.715, 2.14, 17.307], [6.326, 3.91, 22.614], [8.143, 7.826, 20.432], [9.259, 10.908, 14.895], [2.505, 0.944, 12.671], [3.509, 0.553, 15.098], [9.502, 6.973, 11.951], [10.177, 7.992, 18.607], [1.071, 5.848, 17.105], [10.032, 5.979, 14.599], [1.546, 4.175, 15.119], [5.299, 2.841, 11.836], [6.416, 10.326, 19.063], [2.788, 5.016, 19.054], [5.914, 6.933, 16.752], [6.087, 7.574, 18.836], [0.093, 5.947, 12.452], [9.771, 5.41, 19.142], [4.956, 1.512, 15.51], [5.42, 8.419, 16.281], [8.516, 7.499, 15.099], [3.159, 9.192, 16.739], [4.556, 3.075, 15.664], [2.975, 4.139, 16.919], [0.31, 5.022, 15.755]]}, "run_times": ["melt and quench of 2 cells with the learned potential PET-MAD, 64 runs (166 atoms): 2,355 to 5,177 s each on 4 vCPUs (AMD EPYC, Intel Xeon).", "r²SCAN relaxation, 128 runs (166 atoms): 123 to 894 s each on 16 vCPUs (AMD EPYC, Intel Xeon).", "HSE06 single point, 4 runs (166 atoms): 862 to 1,132 s each on 16 vCPUs (Intel Xeon)."]}